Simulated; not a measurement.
{"formula": "VFeAu", "space_group": "I4mm", "property": "magnetic moments under pressure", "method": {"name": "r²SCAN, from cells of slightly less and more volume with the shape and atoms relaxed, at 0 K", "program": "dft", "known_error": "In our tests of r²SCAN on three strongly magnetic metals, the net moment's fall with pressure was within 12% of the measured one in two of them, but three times too small in YFe₂, and in 29 crystals whose d ln m/d ln V was 1 or more, another meta-GGA found no magnetic order in half, and typically differed by a factor of two in the rest."}, "notes": ["r²SCAN can give V, Cr or Mn moments that are too large, or that the real metal lacks, and may then make it far too soft. In one test, on ten metals in which a third or more of the atoms were of those elements and had at least 1 μB, three bulk moduli were 24 to 43% below the measured ones, and the rest within 18%.", "The values leave out spin–orbit coupling.", "The remaining notes are on the crystal's structure and ground state.", "r²SCAN puts the magnetic metals Cr, Fe and Co too low in energy beside many of their compounds, so one that has been made can seem unstable, most of all where that element is among its competing phases.", "r²SCAN can give a metal moments that are too large, or that the real one lacks, and can choose the wrong order.", "r²SCAN's large moments on V made several metals' volumes over 5% too large in our tests."], "structure": {"cell": {"a": 3.165, "c": 8.741}, "sites": [["V", "2a", 0, 0, 0], ["Fe", "2a", 0, 0, 0.3633], ["Au", "2a", 0, 0, 0.6836]], "relaxed_in": "r²SCAN", "starting_structure": "a calculated one from the Alexandria database"}, "values": {"log_moment_slope_with_log_volume": 1.19, "hydrostatic_bulk_modulus_GPa": 146}, "ground_state": {"method": "r²SCAN", "program": "dft", "energy_above_hull_meV_per_atom": 88, "magnetic_order": "ferrimagnetic"}, "notes_on_the_results": {"notes": ["With 2% less and more volume (steps of 0.02 in ln V), and the shape and atoms relaxed, in the same magnetic order, the pressure changes by +3.05 and −2.77 GPa, which is a bulk modulus of 146 GPa. Each 1% of volume changes a by 0.37% and c by 0.27%.", "The integral of the spin density's size, which is 1.75 μB per atom, changes by −2.43% when squeezed and by +2.34% when stretched, so d ln m/d ln V is 1.19. The net moment changes by +0.013 and −0.017 μB per formula unit."]}, "run_times": {"this_property": ["r²SCAN relaxation in a fixed cell, 5 runs (3 atoms, 5,400 k-points, spin-polarised): from 13 s to 54 s (both of those: 3 steps) on 16 vCPUs, summing to 2.7 min."]}}